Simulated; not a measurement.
{"formula": "Sc2InTe4", "space_group": "Cmcm", "property": "plasma frequency and Fermi velocity", "method": {"name": "r²SCAN+rVV10", "program": "The DFT code and BoltzTraP2 26.3.1", "known_error": "In our tests on 28 metals, its plasma frequencies missed the measured ones by 13% in the median and were mostly too high, most of all in the magnets Fe and FeSn, at 1.7 and 2.6 times the measured."}, "notes": ["BoltzTraP2 interpolated the bands from 258 irreducible k-points. The sums over the Fermi surface are at 300 K, without spin–orbit coupling. The plasma frequency is Drude's, unscreened. All electrons are taken to have one mean free path λ, which isn't calculated. Correlations that make electrons heavier are left out."], "values": {"plasma_frequency_eV": 1.52, "rms_fermi_velocity_1e5_m_per_s": 3.85, "resistivity_times_mean_free_path_1e-16_ohm_m2": 83.7, "lowest_plasma_frequency_eV": 0.73, "highest_plasma_frequency_eV": 2.3, "resistivity_times_mean_free_path_along_best_axis_1e-16_ohm_m2": 36.1, "resistivity_times_mean_free_path_along_worst_axis_1e-16_ohm_m2": 356}, "structure": {"cell": {"a": 4.079, "b": 13.773, "c": 14.593}, "sites": [["Sc", "8f", 0, 0.364, 0.064], ["In", "4c", 0, 0.1032, 0.25], ["Te", "4a", 0, 0, 0], ["Te", "4c", 0, 0.4454, 0.25], ["Te", "8f", 0, 0.2742, 0.6165]], "relaxed_in": "r²SCAN+rVV10", "starting_structure": "a calculated one from the Alexandria database"}, "ground_state": {"method": "r²SCAN+rVV10", "program": "dft", "energy_above_hull_meV_per_atom": 85, "magnetic_order": "none"}, "notes_on_the_results": {"notes": ["The plasma frequency is 2.30 eV along a, 1.06 along c and 0.73 along b, with a root mean square of 1.52. On their own k-mesh, these sums have 0.17 states per eV and atom at the Fermi level.", "The resistivity times λ is 36.1 × 10⁻¹⁶ Ω m² along a, 188 along c and 356 along b, with a harmonic mean of 83.7."]}, "run_times": {"this_property": ["r²SCAN+rVV10 single point with band energies, 5 runs (14 atoms, 180 k-points): from 16 s (bands at 50 k-points) to 39 s (bands at 320 k-points) on 16 vCPUs (AMD EPYC), summing to 2.3 min.", "BoltzTraP2, band interpolation and Boltzmann transport, 3 runs (14 atoms, 6 bands): from 3 s (50 irreducible k-points) to 3 s (258 irreducible k-points) on 4 vCPUs (AMD EPYC), summing to 9 s.", "Together these used 37 vCPU-minutes."]}}